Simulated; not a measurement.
{"formula": "Ra2ZnReO6", "space_group": "Fm-3m", "property": "band gap", "method": {"name": "HSE06, without phonons or spin–orbit coupling", "program": "dft", "known_error": "In our one test on a magnet of a 4d or 5d metal HSE06's gap was about 2 eV wider than the measured one, and in 44 magnetic insulators of 3d metals it missed by 0.7 eV on average."}, "notes": ["The least direct gap is taken within one spin.", "HSE06's band edges were sought on its k-mesh, at points where the ground state's bands lie at or near their edges, and where its own levels pointed to a narrower gap. So a place that symmetry doesn't fix is usually taken from those bands, and is only rough.", "HSE06 with spin–orbit coupling isn't set up here for magnets.", "Spin–orbit coupling, which is left out, may change this gap.", "An atomic sphere holds only a third to three quarters of a 4d or 5d ion's spin.", "Coordinates of k are in the reciprocal axes of the conventional cell.", "The remaining notes are on the crystal's structure and ground state.", "Nearly all the compounds of Ra from which the hull is built are copies of like elements' compounds, so a missing competing phase is likelier than usual.", "Without a U, r²SCAN can turn an insulating oxide or halide with moments into a metal.", "The magnetic orders were compared without spin–orbit coupling, which is strong on Re, and can change which is lowest.", "r²SCAN can give a metal moments that are too large, or that the real one lacks, and can choose the wrong order."], "caution": "Some of these results are doubtful; see the notes after them.", "values": {"band_gap_eV": 1.25, "gap_type": "indirect, but nearly direct", "valence_top_at": "near k = (0.38, 0.38, 0.01)", "conduction_bottom_at": "near k = (0.67, 0.27, 0.27)", "least_direct_gap_eV": 1.27, "least_direct_gap_at": "near k = (0.53, 0.27, 0.27)", "band_gap_with_spin_orbit_eV": null, "sizes_of_the_largest_moments_within_atomic_spheres_μB": {"Re": 0.46}}, "structure": {"cell": {"a": 8.221}, "sites": [["Ra", "8c", 0.25, 0.25, 0.25], ["Zn", "4a", 0, 0, 0], ["Re", "4b", 0.5, 0.5, 0.5], ["O", "24e", 0.2645, 0, 0]], "relaxed_in": "r²SCAN", "starting_structure": "a guess, made by putting other elements into another crystal's structure, with its cell estimated from like compounds, by learned potentials and a fit to DFT's volumes"}, "ground_state": {"method": "r²SCAN", "program": "dft", "energy_above_hull_meV_per_atom": 23, "band_gap_eV": 0.0, "band_gap_with_spin_orbit_eV": 0.0, "magnetic_order": "ferromagnetic"}, "notes_on_the_results": {"notes": ["Both edges belong to the majority spin.", "HSE06's state is the lower of two that were found with the d or f orbitals filled differently, by 28 meV per atom.", "HSE06 can hold up moments and open a false gap in a compound of a 4d or 5d metal that is really a metal, as many ruthenates and molybdates are.", "The structure was relaxed as a metal's, since r²SCAN leaves it no gap.", "The remaining notes are on the crystal's structure and ground state.", "The Re ions lie on a symmetry axis and, by a rough count from the net moment, may have their d level partly filled. Uniform strains that split it led to no clearly lower state, but no run started from a Jahn–Teller distortion that alternates from ion to ion. So r²SCAN could have missed a gap that needs such a distortion, or an order of the orbitals or charges."]}, "run_times": {"this_property": ["HSE06 single point with band energies (10 atoms, 5×5×5 k-mesh, bands at 7 k-points, spin-polarised): 5.9 min on 32 vCPUs (Intel Xeon).", "PBEsol+U single point, 4 runs (10 atoms, 16 k-points, spin-polarised): 5 to 7 s each on 4 vCPUs (Intel Xeon), summing to 23 s.", "PBEsol+U search for the lowest filling of the orbitals (10 atoms, 16 k-points, spin-polarised, light settings): 57 s on 4 vCPUs (Intel Xeon).", "HSE06 single point with band energies, 2 runs (10 atoms, 5×5×5 k-mesh, spin-polarised): 65 s (bands at 7 k-points) and 76 s (bands at 14 k-points) on 32 vCPUs (Intel Xeon).", "Together these used 4.5 vCPU-hours."]}}